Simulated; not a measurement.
{"property": "core-level binding energies and their shifts (XPS)", "surface": "α-cristobalite SiO₂(101) with 4.9 F per nm²", "species": "ZrCl4 (zirconium tetrachloride), adsorbed whole. Its Zr is bonded to 1 F of the surface.", "structure_from": "r²SCAN+rVV10 in our DFT code relaxed it, after a search with a learned potential. It's the lowest structure found in which the adsorbate stays whole, and its reactions, which may lead lower, weren't searched for. In that functional it lies at -0.48 eV from the clean slab and the free adsorbate.", "series": ["Core levels after adsorption of compounds of Zr on α-cristobalite SiO₂(101) with 4.9 F per nm², changing the ligands", "Core levels after adsorption of the compounds MCl4 on α-cristobalite SiO₂(101) with 4.9 F per nm², changing the central atom M", "Core levels after adsorption of ZrCl4 on fluorinated crystalline oxides, changing the oxide", "Core levels after adsorption of ZrCl4 on fluorinated SiO₂, changing its form and face", "Core levels after adsorption of ZrCl4 on α-cristobalite SiO₂(101), changing how the surface is ended"], "slab": "The slab was cut from the bulk crystal, with two sheets of tetrahedra. Its lowest layers are held at the bulk's places, and their cut bonds are capped with H. Its top was annealed with the learned potential PET-MAD-S 1.6, and r²SCAN+rVV10 then chose among several forms. Here its cell has 56 O, 32 Si, 8 H, 8 F, Zr and 4 Cl in all, on 1.63 nm², which makes 0.61 of the added species per nm².", "definition": "A binding energy is the energy that takes one electron out of that atom's core shell, with the other electrons relaxed and the nuclei held, as in the main line of an X-ray photoelectron spectrum (XPS). It counts from the clean face's vacuum level, with the substrate's own lines held where they are on the clean face, as spectra are aligned in practice. A measured spectrum counts from the sample's Fermi level, and so lies several eV lower, so it's the distances between the lines here, the substrate's included, that compare with one. A shift is this line less the other, so that a positive one is a higher binding energy. Its initial-state part is the change in the depth of the shell's Kohn–Sham level without a hole, and its final-state part is the rest, which is negative where the hole is better screened. Satellites, multiplets and vibrations are left out.", "method": "Plane-wave PAW DFT in VASP 6.6.1, in r²SCAN, HSE06 and PBEsol, all on that one structure, with a cutoff of 450 eV, real-space projectors, Gaussian smearing of 0.05 eV, the Γ point, and the Coulomb kernel cut off across the vacuum. The PAW files are O, Si_GW, H, F, Zr_sv and Cl_GW. Each energy is the difference of two self-consistent total energies, with and without the hole (ΔSCF). The hole is spherical and has no spin, and the rest of the core is frozen. The runs have no spin. The electron leaves the slab. Our own classical correction turns the thin slab, with a hole in every cell, into a thick solid with one hole. It treats the hole as a charge in a layered dielectric (after Komsa and Pasquarello, Phys. Rev. Lett. 110, 095505, 2013), whose permittivity is the slab's own answer to a field in r²SCAN. With a hole the bands' fillings are held, with few or no empty bands, so VASP's warnings of too few bands and of their order are expected. The energy is minimised until a step gains under 3 meV, or for at most 16 steps (twice, if those still gain over 30), in PBEsol from the ground state's orbitals, and then in each other functional from the last one's. That aims at the state which grows out of the ground state, though where the hole pulls an empty level down, electrons can drift into it. Charges are Bader's, from critic2, and count the hole's own. They're only a rough guide to a shift, since a hole makes its atom's basin swell, and the border between two atoms of one element moves easily. So a species' gain of Bader electrons overstates what the hole draws from the slab, most of all where its atom is bonded to the surface. A bond here is a distance within about 0.4 Å of the sum of two covalent radii.", "scale": "The calculation gives only differences, so each functional is made to match one measured line of each element, which no shift depends on: Zr 3d5/2 at 178.8 eV from the Fermi level in zirconium (as given by the X-Ray Data Booklet), with HSE06 made to match r²SCAN on ZrCl4 gas instead; Cl 2p3/2 at 207.39 eV in HCl gas (as given by Beach, 1985); F 1s at 694.31 eV in HF gas (as given by Beach, 1985); O 1s at 539.9 eV in H2O gas (as given by Ozaki et al., 2016); Si 2p3/2 at 107.1 eV in SiH4 gas (our estimate from the 107.3 eV that Ozaki et al., 2016 give for Si 2p, which we take for the doublet's centre). ", "known_errors": "Our lab check was on OH, water and small molecules on oxides, half of them on TiO₂. r²SCAN missed 14 measured shifts between two lines of one element in one sample by 0.30 eV on average, or 11% of their mean size (HSE06 by 0.31 eV and PBEsol by 0.29 eV), and by 1.1 at most, and had the right sign in 14 of the 14 of 0.2 eV or more. It missed 4 distances between lines of unlike elements by 0.34 eV on average, or 0.16% (HSE06 by 0.26 eV and PBEsol by 0.53 eV), and by 0.5 at most. That met our own marks. It had no case like this one, with such a species on this sort of substrate, so these values' errors may be larger. A transition metal's own line in a compound is less sure: r²SCAN missed 6 measured shifts of Ti, Cr, Fe and Co between gases by 0.45 eV on average, or 18% (HSE06 by 0.30 eV). The scale of Zr is set in a metallic crystal, and carries over to other materials less well. On such scales r²SCAN's binding energies of gases were off from measurements by -0.1 to +0.1 eV for Sn, -1.2 to -0.3 eV for Ti, -1.1 to -0.3 eV for Cr, +0.3 to +0.4 eV for Fe and +0.2 to +0.9 eV for Co (at most 0.3%), and no other element was tested. A distance between such a line and another element's has that error too, and shifts between like compounds should be surer. On the molecules by which we chose the PAW files, r²SCAN's shifts differed on average from those of all-electron PySCF, whose whole core relaxes, by 0.05 eV for Zr (2%; 4 molecules; 0.05 eV in the final-state part alone), 0.09 eV for Cl (3%; 7 molecules; 0.03 eV in the final-state part alone), 0.03 eV for F (3%; 8 molecules; 0.01 eV in the final-state part alone), 0.03 eV for O (2%; 8 molecules; 0.05 eV in the final-state part alone) and 0.18 eV for Si (7%; 6 molecules; 0.11 eV in the final-state part alone). In tests on a few insulators and semiconductors, a line moved by 0.03 eV on average and 0.16 at most with the holes twice as far apart, at the same coverage (21 holes, in PBEsol); by 0.03 eV on average and 0.10 at most with a thicker slab (9 holes, in PBEsol); by 0.01 eV on average and 0.08 at most with a finer k-mesh (15 holes, in PBEsol); by 0.03 eV on average and 0.13 at most with a cutoff of 600 eV and exact projectors (9 holes, in r²SCAN). Between our thin slabs of one compound, the distance of the substrate's own lines from each other varies by up to about 0.4 eV (0.7 in SrTiO₃). No shift of a surface species from a free molecule was checked against measurements, and such a one also has the error of the face's vacuum level. The lines are for this coverage, and include the field of the species in the other cells. In three PBEsol tests outside metals, a quarter of the coverage moved a line by 0.14 to 0.37 eV, or 14 to 27% of the species' change to the vacuum level. A line also depends on its structure: bonds 0.02 Å shorter moved one molecule's Hf 4f by 0.22 eV.", "substrate": {"about": "Its own lines are of a hole on one atom near the clean slab's middle, which is only 4 Å under its outermost atoms, moved by their initial-state shifts to the mean of that element's atoms there.", "binding_energy_eV": {"Si 2p3/2": {"r²SCAN": 109.78, "HSE06": 109.84, "PBEsol": 109.51}, "O 1s": {"r²SCAN": 538.98, "HSE06": 538.97, "PBEsol": 538.93}}, "electronic_permittivity_in_the_slab's_middle_in_r²SCAN": 2.2, "change_of_the_vacuum_level_from_the_clean_face's_in_r²SCAN_eV": 0.24}, "lines": [{"line": "Zr 3d5/2", "atom": "Zr1", "which_is": "Zr in ZrCl4, bonded to 4 Cl, and to F of the surface", "atoms_like_it_with_itself": 1, "bond_lengths_ang": {"Cl": [2.32, 2.33, 2.35, 2.36], "surface F": [2.58]}, "height_over_the_clean_face's_outermost_heavy_atom_ang": 2.2, "binding_energy_eV": {"r²SCAN": 188.77, "HSE06": 188.77, "PBEsol": 188.33}, "shifts": [{"from": "free ZrCl4's Zr bonded to 4 Cl", "eV": {"r²SCAN": -0.58, "HSE06": -0.58, "PBEsol": -0.63}, "initial-state_part_in_r²SCAN_eV": 0.0, "final-state_part_in_r²SCAN_eV": -0.58}], "in_r²SCAN": {"bader_charge_without_and_with_the_hole_e": [2.35, 2.29], "species'_gain_of_bader_electrons_with_the_hole": 0.05, "correction_for_the_hole's_images_already_included_eV": 2.33}}, {"line": "Cl 2p3/2", "atom": "Cl2", "which_is": "Cl in ZrCl4, bonded to Zr", "atoms_like_it_with_itself": 4, "bond_lengths_ang": {"Zr": [2.32]}, "height_over_the_clean_face's_outermost_heavy_atom_ang": 4.2, "binding_energy_eV": {"r²SCAN": 205.22, "HSE06": 205.24, "PBEsol": 205.21}, "shifts": [{"from": "free ZrCl4's Cl bonded to Zr", "eV": {"r²SCAN": -0.78, "HSE06": -0.78, "PBEsol": -0.8}, "initial-state_part_in_r²SCAN_eV": -0.25, "final-state_part_in_r²SCAN_eV": -0.53}], "in_r²SCAN": {"bader_charge_without_and_with_the_hole_e": [-0.56, 0.12], "species'_gain_of_bader_electrons_with_the_hole": 0.04, "range_of_the_like_atoms'_initial-state_shifts_from_this_one_eV": [-0.01, 0.09], "correction_for_the_hole's_images_already_included_eV": 2.41}}, {"line": "F 1s", "atom": "F3", "which_is": "surface F bonded to Si, and to Zr of the species", "atoms_like_it_with_itself": 1, "bond_lengths_ang": {"Si": [1.6], "species Zr": [2.58]}, "height_over_the_clean_face's_outermost_heavy_atom_ang": 0.0, "binding_energy_eV": {"r²SCAN": 693.72, "HSE06": 693.68, "PBEsol": 693.55}, "in_r²SCAN": {"bader_charge_without_and_with_the_hole_e": [-0.85, -0.04], "correction_for_the_hole's_images_already_included_eV": 2.14}}], "agreement_of_the_functionals": {"shifts_whose_sign_they_agree_on": 2, "shifts_whose_sign_they_disagree_on": 0, "their_mean_span": "0.03 eV, or 5% of the shifts' mean size"}, "clean_face's_top_atoms'_binding_energies_in_r²SCAN_eV": ["F bonded to Si, 0.0 Å deep: 693.33", "F bonded to Si, 0.5 Å deep: 693.37"], "structure": {"about": "In Å, with z along the outward normal. The atoms with lines are numbered, and the rest of the species and the slab's nearest atoms follow.", "cell_ang": [[12.857, 0.0, 0.0], [-2.052, 12.692, 0.0], [0.0, 0.0, 23.0]], "atoms": ["Zr1 0.00 0.00 0.00", "Cl2 0.83 0.89 1.97", "F3 -0.95 -0.94 -2.20", "Cl 1.95 -0.85 -1.01", "Cl -1.50 -1.61 0.75", "Cl -0.96 1.90 -1.01", "Si -0.80 -0.37 -3.69", "O 0.50 0.55 -3.66", "O -2.13 0.43 -4.06", "O -0.66 -1.62 -4.69", "O 1.61 -2.71 -4.06", "F 2.71 -4.14 -2.20"]}, "run_times": ["the ground state of a slab in VASP, in PBEsol and then r²SCAN and then HSE06, with its answer to a field (109 atoms): 1,481 s on 16 vCPUs (AMD EPYC).", "a core hole of a slab in VASP, in PBEsol and then r²SCAN and then HSE06, 3 runs (109 atoms): 635 to 777 s each on 16 vCPUs (AMD EPYC, Intel Xeon)."]}